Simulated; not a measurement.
{"formula": "HfTiO4", "space_group": "I4_1/a", "property": "surface energy and band edges", "of": {"face": "(1 0 1)", "termination": "O, with Hf at 0.10 Å beneath it as cut"}, "method": {"name": "r²SCAN on a slab, with HSE06 for the band edges that are marked so", "program": "dft", "known_error": "In our tests on ten faces, ionisation energies were on average 0.4 eV off in HSE06 and 0.8 in r²SCAN, and up to 1.1 and 1.7 too low (MgO), and seven faces' affinities 0.3 and 0.4 eV off on average, and up to 0.9 and 1.2; the surface energy is untested."}, "notes": ["The band edges are the crystal's own, and leave out the face's states in the gap.", "The cut breaks 21.0 Hf–O (2.13 to 2.25 Å) bonds per nm², for the two new faces together.", "The slab is bare and stoichiometric. A learned potential (PET-OMat) chose its cut and starting positions, from which r²SCAN relaxed it, with its middle held. A reconstruction may have been missed.", "The values leave out spin–orbit coupling.", "The remaining notes are on the crystal's structure and ground state.", "In a wide-gap oxide of Ti, V, Nb, Ta, Mo or W, the gap in r²SCAN is typically 0 to 15% below the measured edge of absorption, by our tests."], "caution": "Some of these results are doubtful; see the notes after them.", "values": {"surface_energy_J_per_m2": 1.47, "ionisation_energy_eV": 6.36, "electron_affinity_eV": 2.67, "ionisation_energy_hse06_eV": 7.03, "electron_affinity_hse06_eV": 2.06, "gap_at_face_eV": 3.43, "empty_surface_states_below_conduction_bottom_eV": 0.27, "tensile_surface_stress_averaged_over_directions_N_per_m": 2.5, "outer_atoms_move_out_from_slab_middle_A": {"O": 0.05}}, "structure": {"origin_choice": 2, "cell": {"a": 4.944, "c": 10.421}, "sites": [["Hf", "4a", 0, 0.25, 0.125], ["Ti", "4b", 0, 0.25, 0.625], ["O", "16f", 0.1862, 0.0172, 0.2885]], "relaxed_in": "r²SCAN", "starting_structure": "a calculated one from the Alexandria database", "slab": {"atoms": 60, "thickness_A": 22.3, "surface_cell": {"a": 4.94, "b": 6.27, "gamma": 113.2}}}, "ground_state": {"method": "r²SCAN", "program": "dft", "energy_above_hull_meV_per_atom": 19, "magnetic_order": "none"}, "notes_on_the_results": {"notes": ["The surface stress isn't converged with thickness: a thinner slab gives 3.1 N/m."]}, "run_times": {"this_property": ["The learned potential PET-OMat, first guess at the structure, which DFT may not use (12 atoms): 11 s on 4 vCPUs (Intel Xeon).", "The learned potential PET-OMat, screening and relaxations of candidate slabs, 3 runs (at most 128 atoms): from 1.7 min (1 face) to 11 min (13 faces) on 16 vCPUs (AMD EPYC), summing to 15 min.", "r²SCAN relaxation in a fixed cell, 6 runs (cell with vacuum): from 13 s (24 atoms, 16 k-points, 6 steps) to 54 s (60 atoms, 12 k-points, 9 steps) on 16 vCPUs (AMD EPYC), summing to 3.1 min.", "r²SCAN single point, 7 runs: from 7 s (12 atoms, 5×5×5 k-mesh) to 30 s (48 atoms, 4 k-points, cell with vacuum) on 4 vCPUs (AMD EPYC), summing to 2.1 min.", "r²SCAN single point, 5 runs (cell with vacuum): from 11 s (36 atoms, 25 k-points) to 34 s (60 atoms, 20 k-points) on 16 vCPUs (AMD EPYC), summing to 1.8 min.", "r²SCAN single point with band energies, 3 runs (cell with vacuum): from 35 s (36 atoms, 25 k-points, bands at 38 k-points) to 60 s (72 atoms, 12 k-points, bands at 20 k-points) on 16 vCPUs (AMD EPYC), summing to 2.5 min.", "r²SCAN single point with band energies, 2 runs (12 atoms, bands at 1 k-point): 7 s (75 k-points) and 9 s (4×4×4 k-mesh) on 4 vCPUs (AMD EPYC).", "HSE06 single point with band energies (12 atoms, 4×4×4 k-mesh, bands at 3 k-points): 16 s on 16 vCPUs (AMD EPYC).", "HSE06 single point, 3 runs (cell with vacuum): from 1.9 min (24 atoms, 9 k-points) to 14 min (48 atoms, 4 k-points) on 16 vCPUs (AMD EPYC), summing to 20 min.", "Together these used 11 vCPU-hours.", "These runs were for 3 cuts of its faces together."]}}